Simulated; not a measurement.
{"formula": "LiUNpSe4", "space_group": "Imma", "property": "orbital make-up of the electronic states", "method": {"name": "r²SCAN+rVV10, with Löwdin's projections of the states", "program": "our DFT code", "known_error": "In our tests on 61 crystals, our DFT code and VASP agreed within 0.05 eV on a centre and 1 point on a share nine times in ten, but another choice of orbitals often changes a share by 10 to 60% of itself, and typically moves a centre by 0.1 eV, or by 0.3 for an early metal's d and 0.7 for a metal's p."}, "notes": ["Our DFT code projects the states on free atoms' orbitals, made orthogonal by Löwdin's method, and our own script averages over energy, so counts and shares are approximate.", "The remaining notes are on the crystal's structure and ground state.", "A partly filled 5f shell has several states in r²SCAN, and a calculation can end in one that is up to 0.1 eV per atom above the lowest, with another gap and another ranking of the magnetic orders.", "The ground state's moments on uranium and neptunium are the spins alone, without the orbital moments that spin–orbit coupling brings. The real moments on uranium and neptunium, and their order, may be quite different, or they may vanish.", "r²SCAN puts the filled 5f levels of uranium and neptunium too high and the empty ones too low, which can close a gap, and then makes its magnetic order unreliable.", "r²SCAN+rVV10 can give a metal moments that are too large, or that the real one lacks, and can choose the wrong order."], "values": {"filled_shells": null, "shares_at_the_fermi_level_percent": null}, "structure": {"cell": {"a": 8.342, "b": 8.339, "c": 11.743}, "sites": [["Li", "4e", 0, 0.25, 0.6217], ["U", "4c", 0.25, 0.25, 0.25], ["Np", "4a", 0, 0, 0], ["Se", "8h", 0, 0.0149, 0.2479], ["Se", "8i", 0.2427, 0.25, 0.0091]], "relaxed_in": "r²SCAN+rVV10", "starting_structure": "a calculated one from the Alexandria database"}, "ground_state": {"method": "r²SCAN+rVV10", "program": "our DFT code", "energy_above_hull_meV_per_atom": 38, "magnetic_order": "ferromagnetic"}, "notes_on_the_results": {"notes": ["A run for this analysis departs from the ground state's: the energy differs by over 25 meV per atom. So one of the two isn't converged, or they are in different states. For that reason its figures, which follow, don't count as the crystal's values. Filled states per atom, of the shells that this analysis covers, with their centre, and in brackets their mean energies around the 10% and the 90% mark: U 6d, 2.3 electrons at −4.51 eV (−13.01 to −2.28); U 5f, 2.9 electrons at −1.07 eV (−2.66 to −0.39); Np 6d, 2.0 electrons at −4.34 eV (−12.94 to −2.29); Np 5f, 4.1 electrons at −0.92 eV (−2.38 to −0.45); Se 4p, 4.5 electrons at −2.97 eV (−4.13 to −2.07). Energies are from the Fermi level, and states are counted down to −12 eV, or −17 for U 6d, Np 6d and Se 4p. A shell may have gaps between its marks, and a little weight in a distant band can pull either one far out. The d shells of U and Np are wide enough to take in part of their neighbours' states, so their counts can be too high. In reality the 5f states of U and Np are much changed by spin–orbit coupling and by correlation, which are left out, so their figures are only a rough guide.", "A run for this analysis departs from the ground state's: the energy differs by over 25 meV per atom. So one of the two isn't converged, or they are in different states. For that reason its figures, which follow, don't count as the crystal's values. States at the Fermi level, per eV and per atom of each element: U 6d 0.014, U 5f 0.660, Np 6d 0.095, Np 5f 0.303 and Se 4p 0.037. So the states there are 1% U 6d, 53% U 5f, 8% Np 6d, 24% Np 5f, 12% Se 4p and 2% in other orbitals. The d shell of Np is wide enough to take in part of its neighbours' states, so its share can be too high. All the states, of both spins, per eV and atom: 0.178 at the Fermi level. Below it they average 0.115 over 0.3 eV and 0.571 over 1.5 eV, and above it 0.332 and 0.997. Within 1.5 eV of the Fermi level, and averaged over about 0.1 eV, that density is highest (2.34) at +1.45 eV. Unaveraged, it is under 0.002, as in a gap or a very light band, from about −1.73 to −1.23 eV. In reality the 5f states of U and Np are much changed by spin–orbit coupling and by correlation, which are left out, so their figures are only a rough guide.", "The remaining notes are on the crystal's structure and ground state.", "Spin–orbit coupling takes the ground state's density of states at the Fermi level from 0.18 to 0.24 per eV per atom."]}, "run_times": {"this_property": ["Our DFT code, r²SCAN+rVV10 single point with density of states (14 atoms, 6×6×6 k-mesh, 11×11×11 k-mesh for the density of states, spin-polarised): 6.0 min on 16 vCPUs (AMD EPYC).", "Our DFT code, r²SCAN+rVV10 single point with density of states (14 atoms, 9×9×9 k-mesh, 11×11×11 k-mesh for the density of states, spin-polarised): 56 min on 32 vCPUs (Intel Xeon).", "Our DFT code, r²SCAN+rVV10 single point with density of states, with its SCF unconverged (14 atoms, 9×9×9 k-mesh, 11×11×11 k-mesh for the density of states, spin-polarised): 8.9 min on 16 vCPUs (AMD EPYC).", "Together these used 34 vCPU-hours."]}}